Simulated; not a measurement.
{"formula": "Li2AmBr6", "space_group": "P-31m", "property": "magnetic ground state among collinear orders", "method": {"name": "r²SCAN+rVV10", "program": "dft", "known_error": "On compounds of Ce, Yb and the actinides in our tests, it told rightly whether a magnet has a net moment or is an antiferromagnet in 29 of 41, and gave moments to 30 of 43 that have no magnetic order."}, "notes": ["The moments are spins alone, and a site's is that within a sphere whose radius is about 0.4 of its atom's shortest bond.", "The values with spin–orbit coupling rest on a further run, with no atom moved and the spins started along c. All the others leave it out.", "Nearly all the compounds of Am from which the hull is built are copies of like elements' compounds, so a missing competing phase is likelier than usual.", "A partly filled 5f shell has several states in r²SCAN, and a calculation can end in one that is up to 0.1 eV per atom above the lowest, with another gap and another ranking of the magnetic orders. In our tests against measurement, r²SCAN bound trivalent americium too weakly, by about 0.8 eV for each Am atom, and tetravalent by 0.4. So it can make americium divalent where it really isn't.", "The moments on americium are the spins alone, without the orbital moment, which opposes the spin and is usually as large or larger. The real moments on americium, and their order, may be quite different, or they may vanish.", "r²SCAN puts the filled 5f levels of americium too high and the empty ones too low, so the real gap may be much wider than r²SCAN's, as it was by 1.5 to 2 eV in our tests of three dioxides."], "caution": "Some of these results are doubtful; see the notes after them.", "values": {"magnetic_order": "antiferromagnetic", "kind_of_order_is_decided_in_this_method": true, "net_moment_μB_per_formula_unit": 0.0, "site_moments_μB": {"Am": [5.41, -5.41], "Br": [0.08, -0.08]}, "with_spin_orbit": {"sizes_of_spin_moments_μB": {"Am": 5.15}}, "without_it_on_the_same_k_points": {"sizes_of_spin_moments_μB": {"Am": 5.41}}, "list_of_orders_from_another_structure_or_filling": [{"order": "the ground state's order (spins opposed in none of the Am–Am pairs at 6.20 Å and 2/3 at 6.83 Å)", "energy_meV_per_magnetic_atom": -72}, {"order": "spins opposed in all of the Am–Am pairs at 6.20 Å and 2/3 at 6.83 Å", "energy_meV_per_magnetic_atom": -68}, {"order": "spins opposed in half of the Am–Am pairs at 6.20 Å and 2/3 at 6.83 Å", "energy_meV_per_magnetic_atom": -67}, {"order": "parallel spins", "energy_meV_per_magnetic_atom": 0}]}, "structure": {"cell": {"a": 6.853, "c": 6.185}, "sites": [["Li", "2c", "1/3", "2/3", 0], ["Am", "1a", 0, 0, 0], ["Br", "6k", 0.3379, 0, 0.2454]], "relaxed_in": "r²SCAN+rVV10", "starting_structure": "a calculated one, made by putting other elements into a structure from the Materials Project or the Crystallography Open Database, with its cell estimated from like compounds, by learned potentials and a fit to DFT's volumes"}, "ground_state": {"method": "r²SCAN+rVV10", "program": "dft", "energy_above_hull_meV_per_atom": 44}, "notes_on_the_results": {"notes": ["By their coarse meshes of k-points, the list's energies can be several meV off.", "Spins are parallel out to 6.18 Å, and opposed in 2/3 of the Am–Am pairs at 6.85 Å and in 2/3 at 9.23 Å. The spins form alternating (100) layers, 5.9 Å apart. With its spins parallel, the net moment is 5.00 μB per formula unit, which counts the spin outside the spheres too.", "This is the lowest state found from seven collinear starts. The list's distances and energies, per Am, are from rougher runs with fewer k-points, on the structure to which parallel spins first relaxed. With the two compared states relaxed and with the full k-points, this state lies 4.3 meV per Am below parallel spins. The list leaves out further states, from +0.9 up. In the list, the state at 0 is a metal.", "Parallel spins gain 90 meV per Am on leaving the crystal's symmetry, under which the electrons share a degenerate level's orbitals equally. That comes from filling some of those orbitals rather than others, together with the distortion, and mostly from the filling if the atoms hardly move. The comparison of the orders allows for it.", "Spin–orbit coupling, which the search of orders leaves out, splits an f shell's levels by itself, so the real crystal may gain nothing by distorting.", "In its magnetic order, a distortion strains the crystal by up to 1.8% and shifts atoms by up to 0.03 Å, which is averaged out in the structure that is given. Before that averaging, Am has 6 Br (4 at 2.76 and 2 at 2.79 Å).", "The list is from before parallel spins gained 90 meV per Am, so its differences hold much of that gain, and aren't couplings of the spins."]}}